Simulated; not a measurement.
{"formula": "BiScTe3", "space_group": "R3m", "property": "point defect", "of": {"defect": "Te on Bi's site"}, "method": {"name": "HSE06 supercell at one k-point, with the atoms held where r²SCAN+rVV10 left them after a search in PBEsol, and corrected for its size", "program": "VASP 6.6.1, with our DFT code for the band gap and the permittivities, our DFT code for the step to the valence-band top, and pydefect 0.10.1 for the correction", "known_error": "This sort of defect wasn't checked systematically, but donors' levels deeper than 0.1 eV were 0.3 eV from measured ones on average, and anion vacancies' 0.5 eV. Any check of this hybrid's levels against measurement, here or in the notes, used r²SCAN's step from the supercell's highest filled level to the valence-band top. None was repeated with the hybrid's own step, which is used here. That step is calculated in our DFT code, and is taken to be the same in VASP."}, "notes": ["Charges from +1 to −3 were calculated, in a supercell of 50 atoms whose images lie 11.2 Å apart. There, at one mean-value k-point, away from Γ, VASP relaxed 21 defect structures with PBEsol, and then, with r²SCAN+rVV10, the best at each charge that the defect held. A relaxation stops, often at its first step in the second functional, once it is predicted to gain under 4 meV more in the first or 8 meV in the second, and that gain is counted. One that runs out of steps may have up to 50 meV left. The size correction (after Kumagai and Oba) uses a static permittivity of 17 to 43 by axis.", "Only the nearest neighbours are listed, so longer bonds may be left out.", "The remaining notes are on the crystal's structure and ground state.", "Without spin–orbit coupling, the gap in r²SCAN+rVV10 of a compound of Pb, Bi or Po can be far wider than the real one, as it is in PbTe and Bi₂Te₃.", "With spin–orbit coupling a gap in r²SCAN+rVV10 is usually too narrow, so it needn't be nearer the real one than the gap without."], "caution": "Some of these results are doubtful; see the notes after them.", "structure": {"cell": {"a": 4.248, "c": 30.965}, "sites": [["Bi", "3a", 0, 0, 0], ["Sc", "3a", 0, 0, 0.2038], ["Te", "3a", 0, 0, 0.3895], ["Te", "3a", 0, 0, 0.5946], ["Te", "3a", 0, 0, 0.8221]], "relaxed_in": "r²SCAN+rVV10", "starting_structure": "a calculated one, made by putting other elements into a structure from the Materials Project or the Crystallography Open Database and relaxing it with the learned potential PET-OMat"}, "values": {"host_band_gap_eV": 1.29, "stable_charges": [1, 0, -1, -3], "transition_levels": [{"charges": "+1/0", "above_valence_band_eV": 0.36, "below_conduction_band_eV": 0.92}, {"charges": "0/-1", "above_valence_band_eV": 0.5, "below_conduction_band_eV": 0.79}, {"charges": "-1/-3", "above_valence_band_eV": 0.55, "below_conduction_band_eV": 0.74}]}, "ground_state": {"method": "r²SCAN+rVV10", "program": "our DFT code", "energy_above_hull_meV_per_atom": 23, "magnetic_order": "none"}, "notes_on_the_results": {"notes": ["VASP then ran HSE06 on five of the defect's structures and on the perfect cell, with the atoms held. Those are the states that were stable in r²SCAN or might become so, and the hybrid hasn't tested any other charge. The valence-band top is the perfect cell's highest level, moved by HSE06's own step from its k-point to the true top, and the gap of 1.3 eV is HSE06's by our DFT code. Spin–orbit coupling is left out, and may narrow that gap by up to about 1 eV. The step from the perfect cell's highest filled level to the valence-band top is 0.48 eV, by two HSE06 runs in our DFT code on r²SCAN+rVV10's structures: the perfect supercell at its one k-point, and the crystal's own cell on a k-mesh. Having only one k-point shifts that level, usually downwards through the exact exchange, and counting the step from it cancels that error.", "As the Fermi level rises through the gap, the defect's charge goes from +1 to 0, then −1, then −3. (+1/0) lies 0.36 eV above the valence-band top and 0.92 eV below the conduction-band bottom. (0/−1) lies 0.50 eV above the valence-band top and 0.79 eV below the conduction-band bottom. (−1/−3) lies 0.55 eV above the valence-band top and 0.74 eV below the conduction-band bottom. It takes more than one electron at once (negative U), and there the charge −2 lies 0.11 eV higher.", "At a charge of +1, it has 6 Te at 2.90 to 3.32 Å, where Bi had 6 Te at 3.01 to 3.32 Å. At a charge of 0, with one unpaired electron and 69% of the atoms' spin on two Te, it has 6 Te at 2.84 to 3.51 Å, where Bi had 6 Te at 3.01 to 3.32 Å. At a charge of −1, it has 3 Te at 2.83 to 3.52 Å, where Bi had 6 Te at 3.01 to 3.32 Å (of which 3 Te are now 3.64 to 3.86 Å away), and lies 0.7 Å off the site. At a charge of −3, it has 3 Te at 2.89 to 3.44 Å and 1 Bi at 3.00 Å, where Bi had 6 Te at 3.01 to 3.32 Å (of which 3 Te are now 3.97 to 4.67 Å away), and lies 1.5 Å off the site, and one Te atom has moved 1.1 Å away from the defect's site.", "Not every starting structure settled in the search for a distortion that traps a hole at a charge of −1, so a lower state at a charge of 0 may have been missed.", "The charge 0 is stable by only 0.07 eV, which is within this method's error, so it may not be stable at all."]}, "run_times": {"this_property": ["Our DFT code, r²SCAN single point, 2 runs (5 atoms): 5 s (64 k-points) and 17 s (338 k-points) on 4 vCPUs (Intel Xeon).", "Our DFT code, r²SCAN single point with band energies, 5 runs (5 atoms): from 4 s (121 k-points, bands at 4 k-points) to 8 s (64 k-points, bands at 49 k-points) on 4 vCPUs, summing to 30 s.", "Our DFT code, HSE06 single point with band energies (5 atoms, 100 k-points, bands at 3 k-points): 93 s on 16 vCPUs (AMD EPYC).", "Our DFT code, r²SCAN DFPT Γ-point phonons, permittivity and Born charges with their ground state (5 atoms, 169 k-points, further k-points of its own for the field's response): 38 s on 16 vCPUs (AMD EPYC).", "pydefect, finite-size charge corrections, 26 runs: 2 to 3 s each on 4 vCPUs, summing to 64 s.", "Our DFT code, HSE06 single point of the perfect supercell for the step to the valence-band top (50 atoms, 1 k-point): 10 s on 16 vCPUs (Intel Xeon).", "Our DFT code, HSE06 single point with band edges for the step to the valence-band top (5 atoms, 147 k-points): 10 s on 16 vCPUs (Intel Xeon).", "Its runs, timed or not, include those on the perfect crystal, and the semilocal search for the defect's structures."]}}